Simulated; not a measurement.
{"formula": "SrCaCdF6", "space_group": "P-31c", "property": "band gap", "method": {"name": "HSE06, without phonons or spin–orbit coupling, but for the values that name the coupling", "program": "dft"}, "values": {"band_gap_eV": 7.17, "gap_type": "direct", "valence_top_at": "Γ", "conduction_bottom_at": "Γ", "least_direct_gap_eV": 7.17, "band_gap_with_spin_orbit_eV": 7.16}, "structure": {"cell": {"a": 5.878, "c": 10.068}, "sites": [["Sr", "2b", 0, 0, 0], ["Ca", "2c", "1/3", "2/3", 0.25], ["Cd", "2d", "2/3", "1/3", 0.25], ["F", "12i", 0.0023, 0.3451, 0.6359]], "relaxed_in": "r²SCAN", "starting_structure": "a calculated one from the Alexandria database"}, "ground_state": {"method": "r²SCAN", "program": "dft", "energy_above_hull_meV_per_atom": 99, "band_gap_eV": 5.78, "magnetic_order": "none"}, "notes_on_the_results": {"notes": ["The gap with spin–orbit coupling is HSE06's, less the 0.01 eV that the coupling takes from the gap in r²SCAN on this structure."], "on_the_method": {"known_error": "In our tests on 19 halides to which it gave over 6 eV, HSE06 was 2 eV narrower than the measured gap on average."}}, "run_times": {"this_property": ["HSE06 single point with band energies (18 atoms, 32 k-points, bands at 2 k-points): 44 s on 16 vCPUs (Intel Xeon).", "r²SCAN+SOC single point with band energies (18 atoms, 48 k-points, with a search for the band edges over many further k-points): 20 s on 16 vCPUs (Intel Xeon).", "Together these used 17 vCPU-minutes.", "Of these, the runs added for a study of the band edges with spin–orbit coupling (methods run: r²SCAN+SOC) used 5.3 vCPU-minutes.", "A calculation may also rest on runs that weren't added for it."]}}